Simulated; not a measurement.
{"material": "Pnma LaScO₃(100) on Pnma SrRuO₃(100)", "what": "A dielectric film's permittivity, and the inverse capacitance of its ideal interface, calculated in r²SCAN+rVV10", "check_against_measurements": "The interface capacitance from this method failed its check against measurements, so it is only an ideal, abrupt interface's and shouldn't be taken for a real device's. On six measured capacitors it did worse than guessing, being about 60 m²/F too low for two of amorphous Al₂O₃, for which sapphire stood in, and from 7 too low to 9 too high for the others. The permittivities were far better than guessing, but also missed the bars that were set beforehand: the static one through a few crystals with soft modes, and the electronic one narrowly.", "cell": {"method": "Both lattices are from r²SCAN+rVV10 in VASP, and the electrode is strained to fit the film. This is the pair's smallest fit, whose faces needn't be those that would grow. The learned potential PET-MAD, with D3's dispersion, relaxed 48 placings and chose the endings and how the two lie. The potential has no spin, so it held the electrode rigid, with stand-ins for any Fe or Co. r²SCAN+rVV10 in our DFT code then relaxed the stack to 0.01 eV/Å, within any symmetry that it nearly had, and with the electrode's last 3 Å held where that potential left it. In DFT the electrode started as a ferromagnet. It wasn't searched for unstable modes, and nothing tests whether the two would react.", "film": {"bulk_lattice_lengths_A": [5.786, 8.083, 5.672], "atoms": 90, "thickness_between_outer_atoms_A": 25.1, "plane_at_the_interface_before_relaxing": "2 O"}, "electrode": {"bulk_lattice_lengths_A": [5.531, 7.848, 5.568], "atoms": 50, "thickness_between_outer_atoms_A": 13.2, "plane_at_the_interface_before_relaxing": "2 O", "strain_in_the_plane": "+3.0% and +1.9%"}, "shortest_distance_across": "2.00 Å, from the electrode's Ru to the film's O"}, "definitions": "The permittivity is along the film's normal. For a film of thickness t, 1/C per area is t/(ε ε₀) plus this one interface's inverse capacitance, and a capacitor's other interface adds its own. t counts from where the film would begin if all its atoms had the density of its middle, and each Å by which that plane is moved into the film adds 11.29/ε m²/F. A negative value only means that the film acts thinner than t. The added oxide thickness is the same quantity in Å of SiO₂. The electrode's imperfect screening is included. A small part of that, the Fermi level's rise within its bands, was worked out from its levels outside the program. Here t counts from 0.14 Å above the electrode's highest atom. Our DFT code's own output counts t from the input's dielectric_boundary, midway between the two sides, and lacks that small part, so it prints another value.", "with_relaxed_ions": {"method": "r²SCAN+rVV10, on 5×3 k-points with 0.15 eV of Gaussian smearing. A charged sheet over the film draws in 3×10¹² electrons per cm², and the values come from a straight line through the potential's change in the film. The ions relax in its field, at 0 K, with the film free along its normal and in shear but clamped in its plane. Constant forces cancel those that the first relaxation left.", "program": "Our DFT code (PAW, 500 eV)", "known_error": "The permittivity was a median of 4% from measurements at room temperature, on 39 crystals, but four of the five measured above 30 came out 18 to 110% too high. The inverse capacitance failed its check, and in trials on about 40 stacks a thicker film, a tighter relaxation or an electrode's finer k-mesh moved it by up to 0.8 m²/F, but for one that then fell into another structure.", "moment_of_the_cell_bohr_magnetons": 23.8, "errors_from_the_lines_bend_and_any_leak_alone": {"permittivity": 0.2, "inverse_capacitance_m2_per_F": 0.04}, "static_permittivity": 27.8, "inverse_interface_capacitance_m2_per_F": 0.8, "added_oxide_thickness_A": 0.3}, "with_frozen_ions": {"method": "r²SCAN+rVV10, on 5×3 k-points with 0.15 eV of Gaussian smearing. A charged sheet over the film draws in 3×10¹² electrons per cm², and the values come from a straight line through the potential's change in the film. The ions are frozen.", "program": "Our DFT code (PAW, 500 eV)", "known_error": "The permittivity was 5% too high on average, against 36 measured crystals. This inverse capacitance wasn't compared with measurements. A k-mesh twice as fine moved it by up to 0.3 m²/F on ten electrodes. VASP repeated it within 0.5 on five of the six stacks that had a value in both codes.", "moment_of_the_cell_bohr_magnetons": 23.8, "errors_from_the_lines_bend_and_any_leak_alone": {"permittivity": 0.0003, "inverse_capacitance_m2_per_F": 0.002}, "electronic_permittivity": 4.65, "inverse_interface_capacitance_m2_per_F": 2.0, "added_oxide_thickness_A": 0.7}, "bulk_crystal": {"method": "The dielectric response of the film's bulk crystal in r²SCAN+rVV10, along the film's normal, at 0 K and in a fixed cell", "program": "our DFT code", "known_error": "Against measurements, the electronic value was 5% too high on average (41 crystals). The static one was a median of 5% off (43), but up to 60% too high where a mode is soft, and over three times too high in rutile.", "pressure_at_this_lattice_GPa": -0.8, "static_permittivity": 28.2, "electronic_permittivity": 4.65}, "structure": {"about": "As relaxed above. The first 90 atoms are the film's.", "cell_in_the_plane_A": [[5.672, 0.0], [0.0, 8.083]], "symbols": "O O La O Sc Sc O La O O O O La O Sc Sc O La O O O O La O Sc Sc O La O O O O La O Sc Sc O La O O O O La O Sc Sc O La O O O O La O Sc Sc O La O O O O La O Sc Sc O La O O O O La O Sc Sc O La O O O O La O Sc Sc O La O O O O Sr O Ru Ru O Sr O O O O Sr O Ru Ru O Sr O O O O Sr O Ru Ru O Sr O O O O Sr O Ru Ru O Sr O O O O Sr O Ru Ru O Sr O O", "positions_A": "3.72 3.92 44.71; 3.72 0.12 44.71; 2.94 6.06 43.99; 0.50 2.02 44.08; 5.50 0.10 43.79; 5.50 3.95 43.79; 5.30 6.06 43.72; 2.80 2.02 43.68; 1.63 4.42 42.69; 1.63 7.70 42.69; 4.56 3.64 42.07; 4.56 0.40 42.07; 0.10 6.06 41.25; 2.29 2.02 41.14; 2.81 0.01 40.98; 2.81 4.03 40.98; 3.37 6.06 40.90; 5.62 2.02 40.66; 1.17 4.46 39.77; 1.17 7.66 39.77; 3.98 3.64 39.25; 3.98 0.40 39.25; 2.77 6.06 38.35; 0.54 2.02 38.24; -0.01 -0.01 38.07; -0.01 4.05 38.07; 5.11 6.06 37.89; 2.89 2.02 37.83; 1.67 4.47 36.90; 1.67 7.65 36.90; 4.51 3.62 36.37; 4.51 0.42 36.37; 0.06 6.06 35.43; 2.28 2.02 35.38; 2.83 0.00 35.19; 2.83 4.04 35.19; 3.39 6.06 35.00; 5.61 2.02 34.94; 1.16 4.46 34.01; 1.16 7.67 34.01; 3.99 3.62 33.48; 3.99 0.42 33.48; 2.77 6.06 32.55; 0.55 2.02 32.48; 0.00 0.00 32.31; 0.00 4.04 32.31; 5.12 6.06 32.13; 2.89 2.02 32.06; 1.67 4.46 31.13; 1.67 7.67 31.13; 4.51 3.62 30.60; 4.51 0.42 30.60; 0.05 6.06 29.67; 2.28 2.02 29.60; 2.83 0.00 29.42; 2.83 4.04 29.42; 3.38 6.06 29.25; 5.61 2.02 29.17; 1.16 4.46 28.24; 1.16 7.66 28.24; 3.99 3.62 27.72; 3.99 0.42 27.72; 2.77 6.06 26.79; 0.55 2.02 26.71; -0.01 -0.01 26.53; -0.01 4.05 26.53; 5.11 6.06 26.35; 2.89 2.02 26.29; 1.66 4.47 25.35; 1.66 7.65 25.35; 4.50 3.62 24.84; 4.50 0.42 24.84; 0.05 6.06 23.87; 2.27 2.02 23.83; 2.83 8.08 23.66; 2.83 4.05 23.66; 3.38 6.06 23.43; 5.60 2.02 23.42; 1.17 4.45 22.46; 1.17 7.68 22.46; 4.01 3.61 21.99; 4.01 0.43 21.99; 2.82 6.06 20.95; 0.48 2.02 20.91; 5.65 8.07 20.81; 5.65 4.06 20.81; 5.16 6.06 20.71; 2.85 2.02 20.57; 1.68 4.31 19.60; 1.68 7.82 19.60; 1.26 7.85 6.00; 1.26 4.27 6.00; 5.66 2.02 7.07; 3.15 6.06 7.17; 2.84 4.04 7.19; 2.84 0.00 7.19; 2.53 2.02 7.21; 0.02 6.06 7.31; 4.42 0.23 8.38; 4.42 3.81 8.38; 1.59 7.85 8.69; 1.59 4.27 8.69; 2.87 2.02 9.80; 5.41 6.06 9.91; 0.04 4.05 9.90; 0.04 -0.01 9.90; 0.32 2.02 9.89; 2.87 6.06 9.97; 4.08 0.21 11.08; 4.08 3.83 11.08; 1.26 7.87 11.44; 1.26 4.26 11.44; 5.67 2.02 12.50; 3.14 6.06 12.60; 2.84 4.04 12.60; 2.84 0.00 12.60; 2.54 2.02 12.60; 0.00 6.06 12.69; 4.45 0.21 13.76; 4.45 3.83 13.76; 1.61 7.87 14.15; 1.61 4.25 14.15; 2.83 2.02 15.19; 5.36 6.06 15.31; 0.00 4.05 15.31; 0.00 0.00 15.31; 0.31 2.02 15.29; 2.85 6.06 15.38; 4.07 0.23 16.45; 4.07 3.81 16.45; 1.23 7.86 16.86; 1.23 4.26 16.86; 5.65 2.02 17.86; 3.17 6.06 18.01; 2.85 4.06 17.99; 2.85 -0.01 17.99; 2.49 2.02 18.05; 0.00 6.06 18.12; 4.36 0.30 19.19; 4.36 3.74 19.19"}, "run_times": ["structure search with the learned potential PET-MAD and D3 (140 atoms): 324 s on 16 vCPUs (AMD EPYC).", "r²SCAN+rVV10 relaxation of the stack in our DFT code (140 atoms): 474 s on 32 vCPUs (AMD EPYC).", "r²SCAN+rVV10 gating of the stack with frozen ions in our DFT code (140 atoms): 656 s on 32 vCPUs (AMD EPYC).", "r²SCAN+rVV10 gating of the stack with relaxed ions in our DFT code (140 atoms): 2,337 s on 60 vCPUs (Intel Xeon).", "r²SCAN+rVV10 dielectric response of the bulk crystal in our DFT code (20 atoms): 153 s on 16 vCPUs (AMD EPYC)."]}